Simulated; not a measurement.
{"formula": "Sr2Ca6IrPt", "space_group": "Fm-3m", "property": "optical response and colour of a metal", "method": {"name": "r²SCAN", "program": "dft", "known_error": "In our tests on 21 metals, its reflectance near 633 nm missed the measured one by 4 percentage points in the median, but by 19 to 28 in copper, TiN and AuAl₂, and in an earlier test by 38 in VN."}, "notes": ["The spectrum is that of independent particles, without local fields or spin–orbit coupling. The free electrons' damping isn't calculated, but taken as 0.1 eV. The transitions between bands are smeared by 0.1 eV, and their lifetimes, which would smooth peaks and dips, are left out.", "A reflectance is a flat surface's at normal incidence, and the colour is that of its mirror reflection in daylight. They and ε are means over polarisations. The film is free-standing and has that mean ε, and the sunlight is AM1.5G. The sphere is far smaller than the wavelength, and a value for a range is a mean over photon energy. The dip is the lowest clear local minimum from 390 to 750 nm, and its place is only rough.", "The lowest plasmon is taken as the first energy at which ε₁ rises through zero with an ε₂ under 2, or under 5 if that zero is sharp. The strongest peak of energy loss can lie far higher."], "caution": "The crystal's structure or ground state is in some doubt; see the notes after the results.", "values": {"unscreened_plasma_energy_of_free_electrons_eV": 3.39, "lowest_plasmon_eV": 5.62, "interband_onset_eV": null, "reflectance_percent": {"450 nm": 51, "550 nm": 48, "633 nm": 53, "650 nm": 52}, "permittivity_at_633_nm": {"ε1": -4.2, "ε2": 10}, "dip_in_reflectance": {"wavelength_nm": 530, "reflectance_percent": 46}, "interband_ε2": {"0.5 eV": 19, "0.75 eV": 31, "1 eV": 39, "1.25 eV": 20, "1.5 eV": 11, "2 eV": 10, "3 eV": 4.5, "5 eV": 2.6}, "plasmonic_quality_−ε1/ε2_at_633_nm": 0.4, "colour_CIELAB": {"L*": 76, "a*": 4, "b*": 0, "C*": 4}, "sunlight_absorbed_by_an_opaque_piece_percent": 42, "daylight_through_a_10_nm_film_percent": 45, "absorption_of_a_small_sphere_in_water_um2_per_um3": {"400 to 700 nm": 39, "700 to 1350 nm": 8.7}, "mean_interband_ε2_from_800_to_2500_nm": 26}, "structure": {"cell": {"a": 11.366}, "sites": [["Sr", "8c", 0.25, 0.25, 0.25], ["Ca", "24e", 0.247, 0, 0], ["Ir", "4a", 0, 0, 0], ["Pt", "4b", 0.5, 0.5, 0.5]], "relaxed_in": "r²SCAN", "starting_structure": "a calculated one from the Alexandria database"}, "ground_state": {"method": "r²SCAN", "program": "dft", "energy_above_hull_meV_per_atom": 52, "magnetic_order": "none", "kind_of_order_is_decided_in_this_method": false}, "notes_on_the_results": {"notes": ["The mean ε₁ first rises through zero at 0.62 eV, but with an ε₂ of 31 that is too damped to count as a plasmon. The lowest zero that is sharp, or has little loss, is the plasmon at 5.62 eV.", "Up to 8 eV, the mean ε₂ of the transitions between bands has local peaks of 40 at 0.9 eV, 2.6 at 5.0 eV and 2.8 at 6.2 eV. It is already over 1 at 0.3 eV, the lowest energy that is looked at, so no onset is given. A clear window, in which it stays under 1 just above the plasmon, is looked for only where the plasmon lies under 5 eV.", "Between 0.5 and 5 eV, a small sphere of it in water absorbs with its most prominent peak at 4.08 eV, where its cross-section for each volume is 124 μm² per μm³ and ε is −2.1 + 2.8i. The sphere's plasmon needs ε₁ near −3.5 and a small ε₂.", "The remaining notes are on the crystal's structure and ground state.", "The magnetic order is undecided, since the runs disagree on how the lowest states rank.", "One run lost its moments, probably by going astray, so a state with moments probably lies lower."]}, "run_times": {"this_property": ["r²SCAN single point with independent-particle optics (10 atoms, 6×6×6 k-mesh, 206 bands, k·p interpolation between the k-points): 92 s on 4 vCPUs (AMD EPYC)."]}}